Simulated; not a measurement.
{"formula": "Y2AgIn", "space_group": "P4/mmm", "property": "optical response and colour of a metal", "method": {"name": "r²SCAN", "program": "dft", "known_error": "In our tests on 21 metals, its reflectance near 633 nm missed the measured one by 4 percentage points in the median, but by 19 to 28 in copper, TiN and AuAl₂, and in an earlier test by 38 in VN."}, "notes": ["The spectrum is that of independent particles, without local fields or spin–orbit coupling. The free electrons' damping isn't calculated, but taken as 0.1 eV. The transitions between bands are smeared by 0.1 eV, and their lifetimes, which would smooth peaks and dips, are left out.", "A reflectance is a flat surface's at normal incidence, and the colour is that of its mirror reflection in daylight. They and ε are means over polarisations. The film is free-standing and has that mean ε, and the sunlight is AM1.5G. The sphere is far smaller than the wavelength, and a value for a range is a mean over photon energy. The dip is the lowest clear local minimum from 390 to 750 nm, and its place is only rough.", "r²SCAN puts the filled d bands of Ag too high, so any transitions from them begin too low, in a true metal by some tenths of an eV.", "The lowest plasmon is taken as the first energy at which ε₁ rises through zero with an ε₂ under 2, or under 5 if that zero is sharp. The strongest peak of energy loss can lie far higher. Over 8 eV ε₁ often grazes zero, so the plasmon can be many eV wide, and another zero could have counted. Its energy hasn't been tested against measurement."], "values": {"unscreened_plasma_energy_of_free_electrons_eV": 3.77, "least_unscreened_plasma_energy_over_polarisations_eV": 3.66, "polarisation_of_plasmon_and_onset": "none, as they are those of the mean ε", "lowest_plasmon_eV": 11.86, "interband_onset_eV": null, "reflectance_percent": {"450 nm": 47, "550 nm": 50, "633 nm": 55, "650 nm": 55}, "permittivity_at_633_nm": {"ε1": -2.3, "ε2": 18}, "dip_in_reflectance": {"wavelength_nm": 420, "reflectance_percent": 46}, "interband_ε2": {"0.5 eV": 21, "0.75 eV": 17, "1 eV": 22, "1.25 eV": 29, "1.5 eV": 26, "2 eV": 17, "3 eV": 12, "5 eV": 5.2}, "plasmonic_quality_−ε1/ε2_at_633_nm": 0.13, "colour_CIELAB": {"L*": 77, "a*": 2, "b*": 4, "C*": 5}, "sunlight_absorbed_by_an_opaque_piece_percent": 46, "daylight_through_a_10_nm_film_percent": 29, "width_of_hyperbolic_range_eV": 0.0, "absorption_of_a_small_sphere_in_water_um2_per_um3": {"400 to 700 nm": 18, "700 to 1350 nm": 5.2}, "mean_interband_ε2_from_800_to_2500_nm": 23}, "structure": {"cell": {"a": 3.646, "c": 7.601}, "sites": [["Y", "2g", 0, 0, 0.2367], ["Ag", "1c", 0.5, 0.5, 0], ["In", "1d", 0.5, 0.5, 0.5]], "relaxed_in": "r²SCAN", "starting_structure": "a calculated one from the Open Quantum Materials Database"}, "ground_state": {"method": "r²SCAN", "program": "dft", "energy_above_hull_meV_per_atom": 12, "magnetic_order": "none"}, "notes_on_the_results": {"notes": ["The free electrons' plasma energy is 3.77 eV (3.8 across c and 3.7 along c). The mean ε₁ first rises through zero at 0.78 eV, but with an ε₂ of 20 that is too damped to count as a plasmon. The lowest zero that is sharp, or has little loss, is the plasmon at 11.86 eV.", "Up to 8 eV, the mean ε₂ of the transitions between bands has a local peak of 29 at 1.3 eV. It is already over 1 at 0.3 eV, the lowest energy that is looked at, so no onset is given. A clear window, in which it stays under 1 just above the plasmon, is looked for only where the plasmon lies under 5 eV.", "At 633 nm, by axis, ε is −3.7 + 18i across c and 0.56 + 18i along c. Depending on the polarisation, it reflects 56% across c and 51% along c, a contrast of 5 points.", "The absorption of a small sphere of it in water has no strong, clear peak between 0.5 and 5 eV, but rises to 80 μm² per μm³ by 5 eV. The sphere's plasmon needs ε₁ near −3.5 and a small ε₂.", "From 1.48 eV to 2.32 eV, ε₁ is negative for one polarisation and positive for another, and that is the widest of several such stretches. But to count as hyperbolic it has to be larger in size than ε₂ in both, and no such range is 0.05 eV wide. Within that stretch it comes nearest at 2.20 eV, where ε is −3.1 + 13i across c and 1.6 + 17i along c.", "The remaining notes are on the crystal's structure and ground state.", "The crystal lies 12 meV per atom above another structure of this formula, one built by analogy with a form of Dy₂AgIn, in space group Fm-3m."]}, "run_times": {"this_property": ["r²SCAN single point with independent-particle optics (4 atoms, 576 k-points, 68 bands, k·p interpolation between the k-points): 34 s on 4 vCPUs (AMD EPYC)."]}}